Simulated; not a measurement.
{"formula": "Mn3GaC", "space_group": "Pm-3m", "property": "phonon-limited electrical resistivity", "method": {"name": "An attempt at harmonic phonons and their coupling to each spin's electrons by linear response in PBEsol, without spin–orbit coupling, and then at the Boltzmann equation with the spins held as they came out, whose result our own script scales to the converged plasma energies", "program": "dft"}, "notes": ["Magnons and disorder of the spins are left out. They add to the resistivity and mix the two spins' currents, the more so the nearer the ordering temperature is, which isn't calculated here.", "These numbers are for spins that are held in order, which can itself make directions differ. If the real crystal orders only below 300 K, or not at all, then at 300 K its current isn't polarised, and any disordered moments may scatter more than the phonons do.", "It's in PBEsol since we don't run r²SCAN's linear response on magnets.", "The remaining notes are on the crystal's structure and ground state.", "A non-collinear magnetic order, of which none was calculated, may be lower.", "r²SCAN can give a metal moments that are too large, or that the real one lacks, and can choose the wrong order.", "r²SCAN's large moments on Mn made several metals' volumes over 5% too large in our tests."], "caution": "Some of these results are doubtful; see the notes after them.", "values": {"resistivity_300K_microohm_cm": null}, "structure": {"cell": {"a": 3.978}, "sites": [["Mn", "3c", 0, 0.5, 0.5], ["Ga", "1a", 0, 0, 0], ["C", "1b", 0.5, 0.5, 0.5]], "relaxed_in": "r²SCAN", "starting_structure": "a measured one from the Crystallography Open Database"}, "measured": ["The measured Curie temperature is 246 K, with antiferromagnetic order below about 150 K (Bouchaud et al., Journal of Applied Physics, 1966)."], "ground_state": {"method": "r²SCAN", "program": "dft", "energy_above_hull_meV_per_atom": 0, "magnetic_order": "antiferromagnetic"}, "notes_on_the_results": {"notes": ["No value is given. PBEsol loses or turns 60% of its moments, so the response would be of another state than the ground state's. Either state may be the real one.", "Its Fermi surface has features that are too fine for the mesh. There were 2 runs, in which the phonons' mesh, the k-points and the Fermi surface's mesh stood for supercells of the following widths. At 11, 34 and 90 Å, the Fermi surface wasn't well resolved. At 11, 34 and 135 Å, the same happened. No larger mesh was tried, by our limits on a calculation's memory and time. The run's numbers follow all the same. They may be far off.", "The DFT code relaxed the crystal again in PBEsol, starting from the ground state's magnetic order, where its volume is 15.3% smaller. The moments within its atoms' spheres are 60% below the ground state's. Linear response gave its harmonic phonons and their coupling to each spin's electrons, on a mesh that stands for a supercell 11 Å wide.", "With the spins held as they came out, the Boltzmann equation gives a perfect crystal 173 μΩ cm from phonons at 300 K, as the inverse of its mean conductivity. It is 144 in the plane of a and b, and 295 along c. The mean free path, weighted by the current, is 1.10 nm. That is so short that a real crystal's resistivity would begin to saturate.", "Carriers, in PBEsol: those of each spin have a plasma energy of 1.91 eV and 0.49 states per eV per atom, with λ = 1.55 and λ_tr = 1.21. λ_tr counts each collision by how much it turns the current.", "The two spins conduct alike along every direction, so the current isn't polarised.", "By Drude's formula, the resistivity is scaled from the plasma energies on the Fermi surface's mesh to the converged ones. On half as many points along each axis of that mesh, it differs by up to 2%. For a spin that carries much of the current, the density of states on the mesh for the Fermi surface is 14% below the converged one, so λ is probably about as much too low. These numbers are from the run at 11, 34 and 135 Å. At q = (0.5, 0, 0), q = (0.5, 0, 0.25), q = (0.5, 0.5, 0) and q = (0.5, 0.5, 0.25) in the reciprocal axes of the cell that is given, where a distortion would double the magnetic cell, the phonons are merely interpolated, so an instability there could be missed.", "The remaining notes are on the crystal's structure and ground state.", "Its volume ends 6% larger than in the measured structure from which it began, which is beyond the usual error.", "In its magnetic order, a distortion strains the crystal by up to 1.9% and shifts atoms by up to 0.03 Å, which is averaged out in the structure that is given."], "on_the_method": {"known_error": "It leaves out magnons and disorder of the spins, and in our tests it gave 0.24 to 0.79 times the measured resistivities of seven magnets that are ordered at 300 K, and Fe's current a polarisation of 21%, against 77% measured in a film (arXiv:2412.20531). Those runs had passed the checks that this one failed."}}, "run_times": {"this_property": ["PBEsol single point, 2 runs (10 atoms, spin-polarised): 5 s (64 k-points) and 27 s (800 k-points) on 4 vCPUs (AMD EPYC).", "PBEsol relaxation, 2 runs (10 atoms, spin-polarised): 10 s (384 k-points, 4 steps) and 12 s (294 k-points, 8 steps) on 16 vCPUs (AMD EPYC).", "PBEsol DFPT electron–phonon coupling with its ground state and Boltzmann resistivity, 2 runs (10 atoms, 486 k-points, 18-point q-mesh, spin-polarised): 93 min (9,216-point fine k- and q-mesh) and 4.5 h (31,104-point fine k- and q-mesh) on 60 vCPUs (Intel Xeon).", "Together these used 365 vCPU-hours."]}}